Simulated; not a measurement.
{"formula": "Ba4PtAs", "space_group": "I4/mcm", "property": "relaxed structure and formation energy", "method": {"name": "r²SCAN", "program": "our DFT code", "known_error": "On alloys and other crystals with few anions or none in our tests, it missed measured formation enthalpies by 0.05 eV per atom and volumes by 1.5% on average. Its competing phases and elements may have used any of our builds. Put on one zero, their energies agreed within 0.13 meV per atom in nine of ten, but about one magnetic run in fifty ended in another state."}, "notes": ["A learned potential took the relaxation's first steps, and DFT finished it. No distortion of lower symmetry was looked for, except any that an order of spins or orbitals brings, so the crystal may be unstable against one.", "The values with spin–orbit coupling rest on a further run, with no atom moved and the spins started along c. All the others leave it out. In our tests on six compounds, our DFT code and VASP differed by 0.01 eV per atom on average in the coupling's effect on the formation energy.", "The hull is built from a list of measured and predicted phases of these elements, in the same method. Most of those were relaxed by a learned potential and then loosely by DFT, which in a few left the potential's cell as it was.", "In our tests the cohesive energies of 22 transition metals missed by 0.4 eV per atom on average, and a compound carries its elements' errors in proportion.", "The states at the Fermi level are averaged over about 0.1 eV.", "The formation energy is relative to bcc Ba, fcc Pt and black As (not its usual form).", "Our list of phases has no other structure of this formula, so none was compared.", "r²SCAN can give a metal moments that are too large, or that the real one lacks, and can choose the wrong order."], "values": {"formation_energy_eV_per_atom": -0.86, "energy_above_hull_meV_per_atom": 76, "cohesive_energy_eV_per_atom": 3.64, "band_gap_eV": 0.0, "states_at_fermi_level_per_eV_per_atom": 0.56, "unenhanced_sommerfeld_coefficient_mJ_per_K2_per_mol_of_atoms": 1.32, "density_g_per_cm3": 5.7, "volume_Å3_per_atom": 39.76, "magnetic_order": "ferromagnetic", "kind_of_order_is_decided_in_this_method": true, "net_moment_μB_per_formula_unit": 0.44, "formation_energy_with_spin_orbit_eV_per_atom": -0.843, "band_gap_with_spin_orbit_eV": 0.0, "states_at_fermi_level_with_spin_orbit_per_eV_per_atom": 0.49, "dimensions_of_bonding": 3, "is_polar": false, "nearest_neighbours_Å": {"Ba–Pt": 3.1, "Ba–As": 3.41}, "neighbours": {"Ba": "2 Pt at 3.10 and 3.67 Å, 2 As at 3.41 Å and 6 Ba (1 at 3.90, 4 at 3.93 and 1 at 4.00 Å)", "Pt": "8 Ba (4 at 3.10 and 4 at 3.67 Å) [distorted cube]", "As": "8 Ba at 3.41 Å [distorted AsBa₈ cube]"}, "lowest_mixture_of_other_formulas": [{"formula": "Ba20As13", "space_group": "Fdd2", "share_of_atoms": 0.423, "formation_energy_eV_per_atom": -1.331, "structure_is_from": "the Materials Project"}, {"formula": "Ba3Pt", "space_group": "R-3", "share_of_atoms": 0.308, "formation_energy_eV_per_atom": -0.579, "structure_is_from": "our own calculations"}, {"formula": "Ba2Pt", "space_group": "R-3m", "share_of_atoms": 0.269, "formation_energy_eV_per_atom": -0.723, "structure_is_from": "Alexandria"}], "energy_above_that_mixture_meV_per_atom": 76}, "structure": {"cell": {"a": 7.805, "c": 15.665}, "sites": [["Ba", "16l", 0.2183, 0.7183, 0.1244], ["Pt", "4d", 0, 0.5, 0], ["As", "4a", 0, 0, 0.25]], "relaxed_in": "r²SCAN", "before_relaxation": {"source": "a calculated one from the Alexandria database", "space_group": "I4/mcm", "cell": {"a": 7.83, "c": 15.927}, "sites": [["Ba", "16l", 0.2247, 0.7247, 0.124], ["Pt", "4d", 0, 0.5, 0], ["As", "4a", 0, 0, 0.25]]}}, "run_times": {"relaxation_and_ground_state": ["The learned potential PET-MAD, first guess at the structure, which DFT may not use (12 atoms): 16 s on 4 vCPUs (AMD EPYC).", "Our DFT code, r²SCAN single point, 8 runs (12 atoms): from 11 s to 81 s (both of those: 75 k-points, spin-polarised, light settings) on 4 vCPUs, summing to 4.6 min.", "Our DFT code, r²SCAN single point (12 atoms, 75 k-points, spin-polarised, light settings): 36 s on 16 vCPUs (Intel Xeon).", "Our DFT code, r²SCAN relaxation, 5 runs (12 atoms): from 12 s (75 k-points, 5 steps) to 33 s (200 k-points, spin-polarised, 2 steps) on 16 vCPUs, summing to 1.9 min.", "Our DFT code, r²SCAN single point with band energies (12 atoms, 200 k-points, bands at 61 k-points, spin-polarised): 25 s on 16 vCPUs (AMD EPYC).", "Our DFT code, r²SCAN single point with density of states (12 atoms, 75 k-points, 600-point k-mesh for the density of states, spin-polarised): 34 s on 16 vCPUs (AMD EPYC).", "Our DFT code, r²SCAN+SOC single point with density of states (12 atoms, 75 k-points, 600-point k-mesh for the density of states): 78 s on 16 vCPUs (AMD EPYC).", "Together these used 95 vCPU-minutes."]}}